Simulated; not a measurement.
{"formula": "KLiNpCl6", "space_group": "P-31c", "property": "effective masses", "method": {"name": "r²SCAN+rVV10 without spin–orbit coupling or phonons, as the bare bands' conductivity masses, averaged over each edge's carriers at 300 K", "program": "The DFT code and BoltzTraP2 26.3.1"}, "notes": ["A carrier's mass is the harmonic mean over directions.", "The distance to the next band is the least at one k-point, among the states within 0.1 eV of the edge.", "A density-of-states mass is that of one band with both spins which would hold as many carriers.", "Spin–orbit coupling splits a degenerate valence top, and can make the holes' density-of-states mass lighter.", "The moments are held in their order, which a real crystal may have lost at 300 K. Another order, even of nearly the same energy, can halve or double a heavy mass.", "Values are capped at 50 mₑ. A heavier mass is only rough, and the interpolation's noise can make it far too light.", "In reality an actinide's 5f bands are much changed by spin–orbit coupling and by correlation, which are left out, so the figures for any edge that is made of them are only a rough guide.", "The remaining notes are on the crystal's structure and ground state.", "A partly filled 5f shell has several states in r²SCAN, and a calculation can end in one that is up to 0.1 eV per atom above the lowest, with another gap and another ranking of the magnetic orders.", "The ground state's moments on neptunium are the spins alone, without the orbital moments that spin–orbit coupling brings. The real moments on neptunium, and their order, may be quite different, or they may vanish.", "r²SCAN puts the filled 5f levels of neptunium too high and the empty ones too low, so the real gap may be much wider than r²SCAN's, as it was by 1.5 to 2 eV in our tests of three dioxides.", "With spin–orbit coupling a gap in r²SCAN+rVV10 is usually too narrow, so it needn't be nearer the real one than the gap without.", "r²SCAN+rVV10 can choose the wrong magnetic order, or give one to a crystal that really has none."], "caution": "Some of these results are doubtful; see the notes after them.", "values": {"electron_mass_mₑ": "over 50", "electron_masses_by_direction_mₑ": {"in the ab plane": 40, "along c": "over 50"}, "electron_density_of_states_mass_mₑ": 22, "effective_density_of_conduction_states_at_300_K_per_cm3": 2.6e+21, "conduction_bottom_at": "M", "distance_to_the_next_conduction_band_of_its_spin_eV": 0.0, "distance_to_the_conduction_bottom_of_the_other_spin_eV": 0.49, "hole_mass_mₑ": "over 50", "hole_masses_by_direction_mₑ": {"in the ab plane": "over 50", "along c": 36}, "hole_density_of_states_mass_mₑ": 18, "effective_density_of_valence_states_at_300_K_per_cm3": 1.9e+21, "valence_top_at": "Γ", "distance_to_the_next_valence_band_of_its_spin_eV": 0.0, "distance_to_the_valence_top_of_the_other_spin_eV": 1.19}, "structure": {"cell": {"a": 6.684, "c": 13.372}, "sites": [["K", "2b", 0, 0, 0], ["Li", "2c", "1/3", "2/3", 0.25], ["Np", "2d", "2/3", "1/3", 0.25], ["Cl", "12i", -0.0047, 0.364, 0.6393]], "relaxed_in": "r²SCAN+rVV10", "starting_structure": "a calculated one from the Alexandria database"}, "ground_state": {"method": "r²SCAN+rVV10", "program": "dft", "energy_above_hull_meV_per_atom": 4, "magnetic_order": "ferromagnetic", "kind_of_order_is_decided_in_this_method": false}, "notes_on_the_results": {"notes": ["Electrons, whose edge lies at M: 40.5 mₑ in the ab plane and 270 along c, with a harmonic mean of 56. Their density-of-states mass, that of one band with both spins which would hold as many carriers as all their valleys do, is 22.1 mₑ. At the edge's own wavevector, the next band of its spin lies 0.01 eV higher. Among the states within 0.1 eV of the edge, that vertical distance falls to zero. The other spin's edge lies about 0.49 eV higher.", "Holes, whose edge lies at Γ: 74 mₑ in the ab plane and 35.8 along c, with a harmonic mean of 55. Their density-of-states mass, that of one band with both spins which would hold as many carriers as all their valleys do, is 18.2 mₑ. Two bands of one spin meet at the edge, to within 5 meV. The other spin's edge lies about 1.19 eV lower.", "The gap of these bands, 1.86 eV, is well under HSE06's, 3.69, so their edges may be other states than the real ones, or have other shapes.", "The interpolation failed our checks on a uniform k-mesh of 108 points, so these masses are from one of 324, with any finer points near the band edges.", "A check of the slopes at some points suggests that the interpolation makes the holes about 11% too heavy.", "The remaining notes are on the crystal's structure and ground state.", "The magnetic order is undecided, since the lowest states are too close to rank with confidence."], "on_the_method": {"known_error": "We have no test on magnets or on bands as narrow as its electrons' and holes', whose masses depend strongly on the functional, and whose real carriers often hop as small polarons."}}, "run_times": {"this_property": ["r²SCAN+rVV10 single point with band energies, 11 runs (18 atoms, 108 k-points, spin-polarised): from 20 s (bands at 1 k-point) to 2.9 min (bands at 320 k-points) on 16 vCPUs, summing to 11 min.", "BoltzTraP2, band interpolation and Boltzmann transport, 2 runs (18 atoms, 16 bands): 6 s (17 irreducible k-points) and 8 s (120 irreducible k-points) on 4 vCPUs (AMD EPYC).", "Together these used 3.0 vCPU-hours."]}}